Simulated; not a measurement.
{"material": "amorphous Nb₀.₇Al₀.₃O₂.₂ on monolayer WSe₂", "family": "amorphous insulators on monolayer channels", "design": {"channel": "WSe2", "host": "Nb", "guest": "Al", "share": 0.3, "nitrogen": 0}, "what": "one periodic stack of amorphous Nb₀.₇Al₀.₃O₂.₂ and monolayer WSe₂, with two interfaces", "formula": "Al12Nb28W12H8O92Se24", "method": "A stack is periodic, with one perfect trigonal prismatic sheet of 12 formula units between the two faces of a film of the insulator. The film was melted and quenched alone by the learned potential PET-MAD, with every mass set to 25 u, and four hydrogens on each face, which extra anions balance (two H₂O in an oxide). Restraints kept it within 21 Å, the anions apart, and each hydrogen on an anion near its face. That potential, with D3's dispersion, laid the sheet on the film and set the stack's height. Then r²SCAN+rVV10 relaxed its atoms for up to about eight steps at Γ, and r²SCAN at one other k-point lined up the sheet and the film's middle by the potentials at their atoms. The insulator's edges are medians over 6 cells of the glass alone, which PET-MAD quenched and r²SCAN relaxed. They are from PBE0 with 1/ε∞ of exact exchange, in one snapshot of PET-MAD's zero-point and 300 K vibrations. The sheet is cut from the 2H crystal, as r²SCAN+rVV10 relaxes that. Its edges are the free sheet's in HSE06, each moved as spin–orbit coupling moves r²SCAN's. The code is our DFT code, but for the crystal, the spin–orbit shifts and the glass's ε∞, which are VASP's.", "check_against_measurements": {"summary": "This method failed its check, against 20 barriers for holes by photoemission on MoS₂ and WS₂ of one or more layers. A change of insulator was 1.31 eV off (root mean square), where 0.5 was allowed and predicting no change gives 1.28. The values were 1.0 eV off, and the worst, one each of TiO₂ and ZnO, 2.5 eV. Three changes of channel on silica were 0.95 eV off, against 0.57. Six conduction edges by internal photoemission were from 0.4 eV too low to 1.4 eV too high. These figures are from before hydrogen was tethered to the anions in the melt. The channel's gap, which the barrier for electrons subtracts, is unchecked, as are the density, the permittivity and the bonds.", "properties": {}}, "caveats": ["The barriers rest on the dipoles of the film's faces, which the potential and the assumed amount of hydrogen set, and the standard errors leave that out. The potential feels no long-range field, and nothing keeps a film unpolarised. So a stack's barriers are for the film's middle, between faces whose own can differ by 2 eV. An insulator that is grown on a sheet may meet it quite differently, and its screening of the sheet's gap isn't included.", "A stack has a gap if r²SCAN gives it over 0.3 eV at its one k-point. The others are averaged in, and the mean is unsound if they are the majority.", "By our own rule, a cell is partly crystallised if its cations' strongest Bragg peak is over half a perfect crystal's. Glassy ones have 0.15 to 0.4 of it, and some lie between.", "The hybrid's gaps of these glasses can miss those of real films by about 2 eV either way. Silica's is 9.9 eV against a measured 8.9 (Afanas'ev and Stesmans, 2000).", "The quick quench leaves defects in some films, such as molecules of water, or silicon with under four anions."], "this_stack": {"electron_barrier_ev": -0.04, "hole_barrier_ev": 4.074, "r2scan_gap_at_one_k_point_ev": 1.16}, "mean_of_all_stacks": {"electron_barrier_ev": -0.098, "hole_barrier_ev": 4.133, "percent_with_a_gap": 100.0}, "partly_crystallised": false, "strongest_bragg_peak_of_the_cations": 0.187, "closest_pair_across_without_hydrogen": {"atoms": "Se–O", "angstrom": 2.96}, "hydrogens_on_no_anion": 0, "oxygens_with_two_or_more_hydrogens": 0, "quench_ps": 13.8, "structure_from_learned_potential": {"lattice_angstrom": [[11.424, 0.0, 0.0], [-5.712, 9.894, 0.0], [0.0, 0.0, 26.356]], "sites_fractional": [["W", 0.1879, 0.6994, 0.0663], ["Se", 0.8534, 0.3651, 0.0029], ["Se", 0.8547, 0.366, 0.1285], ["W", 0.355, 0.0327, 0.0662], ["Se", 0.0224, 0.699, 0.0026], ["Se", 0.0205, 0.6991, 0.1289], ["W", 0.1877, 0.1989, 0.0652], ["Se", 0.8553, 0.8665, 0.0021], ["Se", 0.8541, 0.8652, 0.1285], ["W", 0.3546, 0.5324, 0.0654], ["Se", 0.0202, 0.1984, 0.0024], ["Se", 0.0212, 0.199, 0.1285], ["W", 0.5219, 0.8659, 0.0666], ["Se", 0.1878, 0.5335, 0.0027], ["Se", 0.1875, 0.5315, 0.1287], ["W", 0.5209, 0.3653, 0.0654], ["Se", 0.1884, 0.0315, 0.0024], ["Se", 0.1875, 0.0332, 0.1281], ["W", 0.6876, 0.7007, 0.0647], ["Se", 0.3552, 0.3654, 0.0023], ["Se", 0.3542, 0.3653, 0.1282], ["W", 0.8539, 0.0318, 0.0657], ["Se", 0.52, 0.7, 0.0023], ["Se", 0.5212, 0.6979, 0.1289], ["W", 0.6874, 0.1984, 0.0662], ["Se", 0.3555, 0.8663, 0.0045], ["Se", 0.3545, 0.8659, 0.1297], ["W", 0.8548, 0.5329, 0.0655], ["Se", 0.5214, 0.198, 0.0027], ["Se", 0.521, 0.1997, 0.1289], ["W", 0.0212, 0.8655, 0.0655], ["Se", 0.6881, 0.5323, 0.0021], ["Se", 0.6874, 0.5349, 0.127], ["W", 0.0207, 0.3654, 0.0655], ["Se", 0.6871, 0.0318, 0.003], ["Se", 0.6887, 0.0328, 0.1295], ["O", 0.1436, 0.8007, 0.3068], ["Nb", 0.2084, 0.2911, 0.7577], ["O", 0.2395, 0.6285, 0.3188], ["O", 0.8624, 0.5114, 0.3893], ["Nb", 0.5313, 0.0692, 0.5247], ["Nb", 0.3164, 0.8225, 0.3321], ["O", 0.9192, 0.9445, 0.3053], ["O", 0.4023, 0.5139, 0.3613], ["O", 0.1048, 0.1331, 0.5207], ["O", 0.2334, 0.7962, 0.6299], ["O", 0.5158, 0.6916, 0.4475], ["O", 0.7227, 0.2275, 0.6734], ["O", 0.7318, 0.7063, 0.6574], ["O", 0.1073, 0.4924, 0.6366], ["O", 0.7839, 0.4976, 0.6766], ["O", 0.5678, 0.9789, 0.8758], ["O", 0.9279, 0.203, 0.4689], ["O", 0.1167, 0.9644, 0.2424], ["Nb", 0.3942, 0.786, 0.6243], ["O", 0.5285, 0.3409, 0.6495], ["O", 0.6408, 0.5101, 0.3944], ["O", 0.3268, 0.9766, 0.3758], ["O", 0.3515, 0.2166, 0.5634], ["Al", 0.4597, 0.8102, 0.4474], ["Nb", 0.9062, 0.9573, 0.7873], ["O", 0.014, 0.3415, 0.338], ["Nb", 0.3548, 0.2622, 0.6297], ["Nb", 0.7249, 0.4772, 0.2713], ["O", 0.6855, 0.4605, 0.5736], ["Nb", 0.5718, 0.5788, 0.8205], ["O", 0.4171, 0.8081, 0.3831], ["O", 0.3495, 0.4224, 0.7998], ["O", 0.2119, 0.5745, 0.8316], ["Nb", 0.0917, 0.7957, 0.5902], ["Nb", 0.8491, 0.5419, 0.5416], ["O", 0.1482, 0.5466, 0.4115], ["O", 0.8605, 0.671, 0.2617], ["Al", 0.1889, 0.5537, 0.6958], ["O", 0.3616, 0.2404, 0.3586], ["O", 0.0758, 0.6509, 0.5494], ["O", 0.7858, 0.584, 0.4828], ["Nb", 0.1074, 0.4047, 0.8557], ["Nb", 0.749, 0.8707, 0.6334], ["O", 0.9016, 0.7049, 0.579], ["O", 0.2179, 0.3659, 0.8968], ["O", 0.7572, 0.2447, 0.397], ["Nb", 0.3747, 0.1335, 0.4116], ["O", 0.6071, 0.533, 0.7531], ["O", 0.8491, 0.3801, 0.5814], ["O", 0.0025, 0.2681, 0.5703], ["Al", 0.0164, 0.1219, 0.5769], ["Al", 0.2461, 0.7431, 0.8399], ["Nb", 0.9952, 0.8302, 0.2924], ["O", 0.7813, 0.9915, 0.8201], ["O", 0.4888, 0.964, 0.6744], ["O", 0.0601, 0.0779, 0.7439], ["Al", 0.928, 0.7089, 0.8346], ["O", 0.3581, 0.6811, 0.6824], ["O", 0.8981, 0.4526, 0.2809], ["O", 0.5777, 0.1843, 0.5826], ["O", 0.3779, 0.8528, 0.7958], ["O", 0.161, 0.941, 0.5494], ["O", 0.183, 0.4072, 0.7204], ["O", 0.5731, 0.9808, 0.4631], ["O", 0.2538, 0.1841, 0.83], ["O", 0.9005, 0.5877, 0.8825], ["O", 0.9289, 0.4535, 0.4929], ["O", 0.6742, 0.3384, 0.3251], ["O", 0.4567, 0.92, 0.5629], ["Al", 0.6627, 0.0655, 0.695], ["O", 0.5366, 0.7231, 0.8241], ["O", 0.2858, 0.2404, 0.7062], ["O", 0.1958, 0.9044, 0.734], ["O", 0.2909, 0.3887, 0.6134], ["O", 0.5597, 0.4849, 0.283], ["Al", 0.6893, 0.3767, 0.3928], ["Nb", 0.1947, 0.466, 0.3556], ["O", 0.3063, 0.7466, 0.4805], ["Nb", 0.8879, 0.6648, 0.422], ["O", 0.5028, 0.4503, 0.8737], ["O", 0.1128, 0.6155, 0.732], ["O", 0.447, 0.1338, 0.7539], ["O", 0.0274, 0.853, 0.6566], ["Nb", 0.1416, 0.0212, 0.6838], ["O", 0.7685, 0.0001, 0.6805], ["Nb", 0.5841, 0.9149, 0.819], ["O", 0.3384, 0.2292, 0.2524], ["Al", 0.0848, 0.7346, 0.7544], ["O", 0.685, 0.3911, 0.2153], ["O", 0.0573, 0.2687, 0.8064], ["O", 0.0065, 0.0431, 0.4069], ["O", 0.5509, 0.2535, 0.4269], ["O", 0.9086, 0.6728, 0.7622], ["O", 0.1073, 0.119, 0.6316], ["O", 0.8668, 0.9665, 0.5816], ["O", 0.7805, 0.77, 0.4252], ["O", 0.8046, 0.8221, 0.7455], ["O", 0.3042, 0.0698, 0.6528], ["O", 0.7512, 0.1375, 0.2918], ["Nb", 0.8264, 0.2827, 0.3278], ["O", 0.5835, 0.8184, 0.6104], ["Nb", 0.3953, 0.9721, 0.7367], ["Nb", 0.8326, 0.9065, 0.3722], ["O", 0.1835, 0.3362, 0.4108], ["O", 0.3295, 0.6397, 0.5797], ["Nb", 0.1856, 0.4544, 0.5842], ["O", 0.2352, 0.3799, 0.2946], ["O", 0.9753, 0.8882, 0.8335], ["O", 0.3839, 0.0671, 0.4898], ["O", 0.1616, 0.4691, 0.512], ["O", 0.6065, 0.0237, 0.7586], ["O", 0.7459, 0.6612, 0.8393], ["O", 0.7266, 0.1844, 0.5062], ["O", 0.0529, 0.7193, 0.451], ["O", 0.441, 0.9212, 0.2815], ["O", 0.659, 0.7634, 0.3434], ["Nb", 0.7633, 0.6199, 0.7127], ["Al", 0.7457, 0.119, 0.4429], ["Al", 0.3325, 0.3402, 0.861], ["O", 0.2466, 0.1508, 0.4524], ["O", 0.9495, 0.7932, 0.3636], ["Nb", 0.1329, 0.6023, 0.4768], ["Nb", 0.5734, 0.6308, 0.3932], ["O", 0.7665, 0.0128, 0.3964], ["O", 0.1007, 0.7455, 0.8216], ["Al", 0.2487, 0.098, 0.5174], ["Nb", 0.6952, 0.3318, 0.6251], ["Nb", 0.0806, 0.1861, 0.4494], ["O", 0.2946, 0.7923, 0.9011], ["Nb", 0.3812, 0.3573, 0.3044], ["O", 0.9647, 0.4059, 0.8878], ["Al", 0.8971, 0.3013, 0.5257], ["H", 0.2515, 0.1463, 0.2474], ["H", 0.991, 0.5238, 0.2841], ["H", 0.5391, 0.9776, 0.2833], ["H", 0.1883, 0.9488, 0.2311], ["H", 0.1969, 0.0942, 0.843], ["H", 0.8126, 0.5498, 0.8979], ["H", 0.3865, 0.8641, 0.9051], ["H", 0.9374, 0.4806, 0.8861]]}, "structure_after_r2scan": {"lattice_angstrom": [[11.424, 0.0, 0.0], [-5.712, 9.894, 0.0], [0.0, 0.0, 26.356]], "sites_fractional": [["W", 0.18, 0.755, 0.0614], ["Se", 0.8462, 0.4221, 0.9988], ["Se", 0.8485, 0.4228, 0.1246], ["W", 0.3466, 0.0899, 0.0613], ["Se", 0.014, 0.7558, 0.9979], ["Se", 0.014, 0.7562, 0.1248], ["W", 0.1802, 0.2563, 0.0614], ["Se", 0.8465, 0.9227, 0.9982], ["Se", 0.847, 0.9219, 0.125], ["W", 0.3469, 0.5894, 0.0616], ["Se", 0.0123, 0.2549, 0.9984], ["Se", 0.0138, 0.2558, 0.1251], ["W", 0.514, 0.9228, 0.0619], ["Se", 0.1796, 0.5881, 0.998], ["Se", 0.1803, 0.589, 0.1251], ["W", 0.5141, 0.4222, 0.0618], ["Se", 0.1801, 0.0899, 0.9977], ["Se", 0.1801, 0.0899, 0.1245], ["W", 0.68, 0.7557, 0.0615], ["Se", 0.3482, 0.4231, 0.9986], ["Se", 0.347, 0.4226, 0.125], ["W", 0.8464, 0.0889, 0.062], ["Se", 0.5134, 0.7564, 0.9981], ["Se", 0.5137, 0.7557, 0.1251], ["W", 0.6796, 0.2553, 0.0621], ["Se", 0.3473, 0.9232, 0.9989], ["Se", 0.3459, 0.9227, 0.125], ["W", 0.8472, 0.5896, 0.0617], ["Se", 0.5141, 0.2561, 0.998], ["Se", 0.5119, 0.2545, 0.1249], ["W", 0.0137, 0.9226, 0.0613], ["Se", 0.6804, 0.5889, 0.9981], ["Se", 0.6805, 0.5896, 0.125], ["W", 0.0141, 0.4223, 0.0615], ["Se", 0.6802, 0.0893, 0.9985], ["Se", 0.6802, 0.0892, 0.1256], ["O", 0.1577, 0.7937, 0.3102], ["Nb", 0.194, 0.2824, 0.756], ["O", 0.2523, 0.6122, 0.3205], ["O", 0.8713, 0.489, 0.3958], ["Nb", 0.5417, 0.0504, 0.5272], ["Nb", 0.3275, 0.8064, 0.3336], ["O", 0.9376, 0.9337, 0.3083], ["O", 0.4086, 0.4926, 0.3665], ["O", 0.1046, 0.1097, 0.5237], ["O", 0.2539, 0.7979, 0.6315], ["O", 0.5289, 0.6773, 0.4488], ["O", 0.7244, 0.2081, 0.6755], ["O", 0.7271, 0.6756, 0.6514], ["O", 0.1184, 0.4957, 0.631], ["O", 0.7793, 0.4687, 0.6792], ["O", 0.5558, 0.9639, 0.8773], ["O", 0.9344, 0.1811, 0.4723], ["O", 0.1219, 0.9455, 0.2391], ["Nb", 0.4147, 0.7805, 0.6312], ["O", 0.5352, 0.3263, 0.6503], ["O", 0.6564, 0.4948, 0.4027], ["O", 0.3408, 0.9601, 0.3806], ["O", 0.3533, 0.1915, 0.5683], ["Al", 0.475, 0.7971, 0.4472], ["Nb", 0.8836, 0.9488, 0.7757], ["O", 0.022, 0.3312, 0.3377], ["Nb", 0.3598, 0.2539, 0.6322], ["Nb", 0.733, 0.4672, 0.2728], ["O", 0.6903, 0.4329, 0.5695], ["Nb", 0.5531, 0.5663, 0.8171], ["O", 0.4337, 0.795, 0.383], ["O", 0.3311, 0.4165, 0.7979], ["O", 0.1752, 0.554, 0.8247], ["Nb", 0.1044, 0.7779, 0.5946], ["Nb", 0.863, 0.5201, 0.546], ["O", 0.1648, 0.5312, 0.4132], ["O", 0.8725, 0.6586, 0.2629], ["Al", 0.1794, 0.5458, 0.6938], ["O", 0.3709, 0.2214, 0.3644], ["O", 0.0989, 0.6548, 0.5452], ["O", 0.8299, 0.6045, 0.4915], ["Nb", 0.079, 0.386, 0.8517], ["Nb", 0.7727, 0.8628, 0.6541], ["O", 0.918, 0.6471, 0.6004], ["O", 0.1949, 0.3559, 0.8926], ["O", 0.7664, 0.2262, 0.3989], ["Nb", 0.3844, 0.1136, 0.4171], ["O", 0.592, 0.5198, 0.7495], ["O", 0.8543, 0.3544, 0.5852], ["O", 0.0214, 0.2611, 0.5719], ["Al", 0.028, 0.1118, 0.5815], ["Al", 0.2276, 0.7268, 0.8376], ["Nb", 0.009, 0.8181, 0.2919], ["O", 0.7514, 0.9587, 0.8118], ["O", 0.4958, 0.9564, 0.6779], ["O", 0.0541, 0.0729, 0.74], ["Al", 0.9079, 0.6977, 0.8315], ["O", 0.3543, 0.6665, 0.6868], ["O", 0.8932, 0.4256, 0.2787], ["O", 0.5784, 0.1631, 0.5846], ["O", 0.3588, 0.8424, 0.7935], ["O", 0.1502, 0.919, 0.5525], ["O", 0.1634, 0.3944, 0.7176], ["O", 0.5857, 0.9667, 0.4639], ["O", 0.2385, 0.1797, 0.8263], ["O", 0.8807, 0.5778, 0.8795], ["O", 0.9453, 0.4381, 0.4976], ["O", 0.6863, 0.3254, 0.328], ["O", 0.486, 0.9034, 0.5657], ["Al", 0.6652, 0.0522, 0.7032], ["O", 0.5119, 0.7059, 0.8203], ["O", 0.2863, 0.2396, 0.7071], ["O", 0.1837, 0.899, 0.7386], ["O", 0.3114, 0.3866, 0.613], ["O", 0.5676, 0.4674, 0.2929], ["Al", 0.6981, 0.3561, 0.3959], ["Nb", 0.2041, 0.448, 0.356], ["O", 0.3233, 0.7379, 0.4807], ["Nb", 0.8968, 0.6482, 0.423], ["O", 0.4866, 0.4404, 0.8706], ["O", 0.1011, 0.6181, 0.7224], ["O", 0.4373, 0.1336, 0.7596], ["O", 0.0317, 0.8561, 0.6556], ["Nb", 0.1486, 0.0142, 0.6879], ["O", 0.7867, 0.0009, 0.7027], ["Nb", 0.5547, 0.8969, 0.8193], ["O", 0.35, 0.2043, 0.2577], ["Al", 0.0709, 0.7253, 0.7542], ["O", 0.6819, 0.394, 0.2151], ["O", 0.0347, 0.2499, 0.8022], ["O", 0.0143, 0.0163, 0.411], ["O", 0.5614, 0.2334, 0.4316], ["O", 0.8924, 0.6536, 0.7609], ["O", 0.1347, 0.1178, 0.6314], ["O", 0.8772, 0.9668, 0.6005], ["O", 0.7885, 0.7532, 0.4271], ["O", 0.8085, 0.8069, 0.7287], ["O", 0.321, 0.0593, 0.6657], ["O", 0.7582, 0.1145, 0.2956], ["Nb", 0.8319, 0.2636, 0.3289], ["O", 0.6065, 0.8247, 0.6347], ["Nb", 0.3896, 0.9789, 0.7355], ["Nb", 0.8405, 0.8861, 0.3734], ["O", 0.1806, 0.3099, 0.4108], ["O", 0.3587, 0.6381, 0.5841], ["Nb", 0.2079, 0.4555, 0.5832], ["O", 0.2442, 0.3577, 0.2977], ["O", 0.9508, 0.8772, 0.8205], ["O", 0.3863, 0.0424, 0.4946], ["O", 0.1861, 0.4677, 0.5132], ["O", 0.5895, 0.0247, 0.7636], ["O", 0.7284, 0.6557, 0.8343], ["O", 0.7353, 0.1695, 0.5088], ["O", 0.0723, 0.7068, 0.4454], ["O", 0.45, 0.9027, 0.2825], ["O", 0.6676, 0.7423, 0.3448], ["Nb", 0.7498, 0.5926, 0.7099], ["Al", 0.7563, 0.1023, 0.4448], ["Al", 0.3148, 0.3336, 0.8594], ["O", 0.2567, 0.1368, 0.4574], ["O", 0.9491, 0.7667, 0.3633], ["Nb", 0.1488, 0.5983, 0.476], ["Nb", 0.5826, 0.6108, 0.3954], ["O", 0.7788, 0.9955, 0.3983], ["O", 0.0848, 0.7373, 0.8211], ["Al", 0.2503, 0.0757, 0.5216], ["Nb", 0.6988, 0.3108, 0.6271], ["Nb", 0.0867, 0.1625, 0.4516], ["O", 0.2913, 0.7577, 0.8973], ["Nb", 0.3887, 0.3322, 0.3082], ["O", 0.9337, 0.3823, 0.884], ["Al", 0.9076, 0.2822, 0.5288], ["H", 0.2669, 0.1221, 0.2472], ["H", 0.9721, 0.459, 0.2575], ["H", 0.5485, 0.9558, 0.2842], ["H", 0.1737, 0.9192, 0.2177], ["H", 0.1835, 0.088, 0.8377], ["H", 0.7958, 0.5431, 0.8971], ["H", 0.3692, 0.8421, 0.9065], ["H", 0.9116, 0.4593, 0.8835]]}, "definitions": "The barrier for holes is the channel's valence edge less the insulator's, and that for electrons is the insulator's conduction edge less the channel's. By our own rule, the glass's valence edge passes over one filled level for every 20 anions, which in oxides usually puts it 0.2 to 0.7 eV under the highest, and with nitrogen can put it further. Its conduction edge passes over up to as many empty levels that are spread over fewer than ten atoms.", "run_times": ["r²SCAN and HSE06 on the channel in our DFT code, 2 runs (3 to 12 atoms): 24 to 45 s each on 16 vCPUs (AMD EPYC, Intel Xeon).", "melt, quench and vibrations of the glass with PET-MAD, 6 runs (96 atoms): 1,932 to 2,363 s each on 4 vCPUs (AMD EPYC).", "r²SCAN relaxation of the glass in our DFT code, 6 runs (96 atoms): 235 to 810 s each on 16 vCPUs (AMD EPYC, Intel Xeon).", "levels of the glass in our DFT code, once with HSE06 and twice with dielectric-dependent PBE0, 6 runs (96 atoms): 204 to 432 s each on 16 vCPUs (AMD EPYC, Intel Xeon).", "melt and quench of the film with PET-MAD, 16 runs (140 atoms): 1,590 to 2,674 s each on 4 vCPUs (AMD EPYC).", "relaxation of the sheet on the film with PET-MAD and D3, 16 runs (176 atoms): 447 to 1,049 s each on 4 vCPUs (AMD EPYC).", "r²SCAN+rVV10 relaxation of the stack in our DFT code, 16 runs (176 atoms): 77 to 198 s each on 16 vCPUs (AMD EPYC, Intel Xeon)."]}